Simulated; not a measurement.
{"material": "amorphous Si₆₈Mg₃₂ oxynitride with 40% N", "family": "silicate glasses and oxynitrides", "design": {"base": "Si", "second": "Mg", "second_percent": 32, "third": null, "third_percent": 0, "fourth": null, "fourth_percent": 0, "nitrogen": 40}, "nominal_atomic_percent": {"Mg": 13.33, "N": 23.33, "O": 35.0, "Si": 28.33}, "method": "One cell of this glass, which learned potentials quenched from the melt and DFT then relaxed. One cell's values scatter about the glass's. Springs kept the hot anions from pairing. So fast a quench leaves more disorder than a real glass has, and the composition may really crystallise or unmix. VASP then calculated the cells in r²SCAN+rVV10 at one k-point, without spin. A learned potential proposes how the ions follow a strain or a field, and directions in which it slides are pinned. That can leave one cell's modulus a fifth too high. The moduli are Voigt's averages, an upper bound. Neighbours are counted within 1.32 times the cation's usual distance to its three nearest anions, and their means are over the cations. The mean bond length averages each kind of bond's median. The formation energy is from the elements' crystals and molecules, with no correction. The electrons' responses are plain r²SCAN's. The spectrum is of independent electrons on a finer mesh, with the empty bands raised by HSE06's shift. Tauc's line is fitted where α is 30,000 to 200,000 per cm, and no gap is given where it ends well below the cells' lowest transitions. The index is at 633 nm, from ε∞ in a finite field, with that spectrum's dispersion.", "check_against_measurements": {"summary": "Against measurements on dense films and bulk glasses of oxides and oxynitrides, this method's mean error, and its root-mean-square error in a change, were: density 1% low and 5% (45 cases); Young's modulus 18% low and 21% (29 cases); index 1% high and 3% (34 cases); dielectric constant κ 3% low and 37% (76 cases); Tauc gap 13% low and 23% (31 cases, and 1 with no value). Over amorphous materials of all sorts, they were 1% high and 2% for 50 bond lengths, and 1% high and 13% for 53 coordination numbers. No formation energy or thermal conductivity was compared.", "properties": {"density": {"bar": "met", "least_change_taken_as_resolved": "12%"}, "Young's modulus": {"bar": "missed, with an error in a change of 21% (23% among films), against a bar of 11% and 64% for predicting no change", "least_change_taken_as_resolved": "26%"}, "refractive index": {"bar": "missed, with an error in a change of 4.1% among films, against a bar of 3.5% and 19% for predicting no change", "least_change_taken_as_resolved": "7%"}, "dielectric constant κ": {"bar": "missed, with an error in a change of 37% (45% among films), against a bar of 15% and 90% for predicting no change", "least_change_taken_as_resolved": "45%"}, "Tauc gap": {"bar": "missed, with an error in a change of 23%, against a bar of 9% and 39% for predicting no change", "least_change_taken_as_resolved": "26%"}, "mean bond length": {"bar": "missed, with an error in a change of 2.7% among films, against a bar of 2% and 22% for predicting no change", "least_change_taken_as_resolved": "4%"}, "mean coordination number": {"bar": "missed, with an error in a change of 13% (15% among films), against a bar of 10% and 69% for predicting no change", "least_change_taken_as_resolved": "17%"}}}, "atoms_in_the_cell": {"Mg": 14, "N": 24, "O": 36, "Si": 29}, "density_g_per_cm3": 2.958, "youngs_modulus_gpa": 171.53, "mean_coordination": 4.209, "mean_bond_length_angstrom": 1.832, "formation_energy_ev_per_atom": -2.222, "static_dielectric_constant": 8.25, "refractive_index": 1.781, "tauc_gap_ev": 5.085, "bulk_modulus_gpa": 120.936, "shear_modulus_gpa": 67.873, "electronic_dielectric_constant": 3.107, "hse06_gap_between_levels_at_gamma_ev": 4.231, "failures": [], "structure_from_the_learned_potential": {"cubic_cell_side_angstrom": 10.508, "positions_angstrom": {"Mg": [[7.188, 9.749, 7.122], [1.199, 8.098, 6.06], [6.715, 7.152, 9.167], [5.464, 3.332, 3.176], [0.163, 7.089, 3.119], [4.579, 9.006, 5.45], [1.998, 9.547, 3.485], [9.773, 0.782, 0.173], [3.877, 3.076, 8.721], [7.631, 0.317, 2.89], [8.79, 5.731, 1.131], [2.607, 2.152, 1.468], [2.7, 2.606, 4.562], [9.001, 6.316, 6.892]], "N": [[1.325, 3.384, 0.346], [0.179, 7.646, 7.808], [3.511, 1.506, 6.128], [2.383, 6.2, 7.564], [4.541, 7.356, 1.268], [9.716, 2.264, 1.945], [0.673, 2.659, 4.538], [9.318, 10.221, 8.762], [2.255, 7.858, 9.947], [7.733, 4.592, 7.356], [4.05, 5.723, 3.514], [8.648, 6.512, 4.772], [7.259, 8.571, 10.458], [6.354, 4.904, 4.912], [4.654, 9.418, 10.071], [0.612, 1.492, 8.933], [8.682, 7.505, 2.226], [5.413, 0.965, 8.151], [4.821, 4.662, 7.426], [6.161, 7.484, 3.663], [2.816, 10.256, 8.206], [9.968, 8.156, 10.389], [5.54, 3.245, 9.812], [4.273, 6.792, 5.781]], "O": [[5.958, 9.685, 2.02], [2.822, 5.386, 1.076], [2.623, 4.538, 5.527], [9.534, 2.335, 6.948], [8.826, 10.135, 1.462], [3.705, 2.731, 2.951], [8.738, 3.697, 4.992], [1.944, 3.603, 8.104], [1.614, 6.796, 4.579], [1.251, 8.381, 2.03], [1.28, 10.228, 0.157], [5.438, 4.711, 1.559], [8.149, 4.619, 2.779], [0.198, 4.645, 6.453], [7.153, 5.685, 10.313], [5.9, 0.086, 5.596], [9.462, 0.693, 3.935], [2.623, 9.444, 5.643], [4.602, 6.903, 8.958], [6.552, 0.78, 0.085], [7.792, 2.117, 8.738], [1.477, 0.876, 2.79], [8.973, 10.366, 6.34], [0.837, 0.462, 6.558], [3.126, 1.587, 10.09], [6.081, 2.647, 6.157], [7.764, 3.499, 0.68], [0.143, 8.913, 4.592], [7.061, 2.215, 2.891], [0.874, 5.688, 9.735], [0.21, 5.592, 1.752], [5.229, 8.963, 7.445], [8.03, 9.202, 4.279], [3.921, 8.943, 3.498], [9.808, 3.823, 9.003], [8.119, 7.856, 7.923]], "Si": [[5.094, 8.385, 2.58], [1.773, 4.725, 6.935], [8.024, 4.995, 4.381], [9.421, 9.897, 4.863], [6.409, 4.314, 0.214], [7.909, 7.642, 3.703], [6.165, 9.733, 0.346], [6.306, 1.832, 9.373], [0.768, 3.136, 9.319], [5.194, 1.309, 6.4], [8.584, 3.343, 8.054], [3.943, 7.862, 10.225], [10.143, 3.273, 5.622], [4.511, 10.014, 8.472], [10.075, 0.699, 7.605], [4.137, 6.167, 7.474], [1.376, 6.911, 8.793], [6.225, 4.226, 6.595], [5.376, 6.24, 4.519], [1.054, 8.613, 0.462], [4.173, 5.758, 1.818], [1.271, 5.006, 0.694], [8.274, 3.022, 2.148], [9.479, 8.543, 8.712], [0.121, 1.684, 3.238], [2.97, 6.007, 4.785], [8.641, 8.612, 0.93], [2.457, 0.256, 6.596], [2.011, 0.609, 9.469]]}}, "structure_relaxed_by_dft": {"cubic_cell_side_angstrom": 10.508, "positions_angstrom": {"Mg": [[7.181, 9.703, 7.074], [1.182, 8.089, 6.052], [6.714, 7.159, 9.176], [5.47, 3.318, 3.172], [0.166, 7.087, 3.115], [4.562, 9.012, 5.443], [1.988, 9.544, 3.491], [9.782, 0.784, 0.181], [3.864, 3.083, 8.759], [7.63, 0.326, 2.897], [8.785, 5.735, 1.142], [2.614, 2.141, 1.472], [2.707, 2.593, 4.555], [9.006, 6.317, 6.893]], "N": [[1.342, 3.382, 0.34], [0.167, 7.633, 7.81], [3.513, 1.481, 6.107], [2.384, 6.2, 7.564], [4.542, 7.36, 1.277], [9.732, 2.274, 1.945], [0.688, 2.678, 4.531], [9.337, 10.221, 8.767], [2.251, 7.857, 9.949], [7.736, 4.596, 7.348], [4.042, 5.731, 3.512], [8.634, 6.52, 4.786], [7.273, 8.581, 10.454], [6.349, 4.899, 4.905], [4.658, 9.414, 10.07], [0.612, 1.49, 8.931], [8.683, 7.508, 2.234], [5.402, 0.968, 8.145], [4.824, 4.665, 7.425], [6.157, 7.492, 3.667], [2.808, 10.25, 8.205], [9.969, 8.149, 10.394], [5.545, 3.254, 9.809], [4.268, 6.786, 5.782]], "O": [[5.965, 9.69, 2.015], [2.82, 5.396, 1.07], [2.633, 4.525, 5.531], [9.542, 2.338, 6.944], [8.828, 10.141, 1.473], [3.708, 2.735, 2.95], [8.741, 3.693, 4.983], [1.949, 3.597, 8.097], [1.601, 6.781, 4.582], [1.253, 8.377, 2.036], [1.276, 10.227, 0.16], [5.442, 4.718, 1.56], [8.148, 4.627, 2.779], [0.198, 4.65, 6.454], [7.162, 5.696, 10.32], [5.904, 0.075, 5.594], [9.468, 0.712, 3.95], [2.611, 9.422, 5.652], [4.596, 6.893, 8.973], [6.548, 0.787, 0.075], [7.789, 2.119, 8.723], [1.483, 0.87, 2.8], [8.971, 10.356, 6.352], [0.832, 0.469, 6.546], [3.133, 1.578, 10.096], [6.08, 2.645, 6.152], [7.771, 3.501, 0.678], [0.14, 8.917, 4.59], [7.067, 2.217, 2.887], [0.873, 5.685, 9.738], [0.208, 5.579, 1.761], [5.222, 8.956, 7.438], [8.028, 9.212, 4.28], [3.915, 8.966, 3.495], [9.812, 3.823, 8.998], [8.106, 7.862, 7.912]], "Si": [[5.093, 8.395, 2.584], [1.775, 4.726, 6.932], [8.023, 4.997, 4.386], [9.421, 9.907, 4.865], [6.417, 4.319, 0.213], [7.907, 7.648, 3.71], [6.172, 9.737, 0.339], [6.301, 1.838, 9.361], [0.771, 3.134, 9.317], [5.195, 1.307, 6.393], [8.584, 3.35, 8.051], [3.938, 7.862, 10.232], [10.146, 3.276, 5.617], [4.507, 10.012, 8.472], [10.074, 0.7, 7.601], [4.136, 6.168, 7.478], [1.372, 6.908, 8.794], [6.225, 4.226, 6.593], [5.37, 6.24, 4.516], [1.052, 8.609, 0.465], [4.17, 5.762, 1.82], [1.268, 4.999, 0.698], [8.284, 3.027, 2.148], [9.475, 8.546, 8.716], [0.131, 1.694, 3.242], [2.966, 6.0, 4.787], [8.646, 8.615, 0.939], [2.451, 0.248, 6.594], [2.01, 0.607, 9.468]]}}, "run_times": ["melt and quench on the learned potential PET-MAD-S 1.6, 6 runs (96 to 103 atoms): 3,435 to 3,932 s each on 4 vCPUs (Intel Xeon).", "r²SCAN+rVV10 relaxation in VASP, 6 runs (96 to 103 atoms): 126 to 499 s each on 16 vCPUs (AMD EPYC, Intel Xeon).", "r²SCAN response to a field in VASP, 4 runs (101 to 103 atoms): 539 to 1,012 s each on 16 vCPUs (AMD EPYC, Intel Xeon).", "r²SCAN+rVV10 force constants in VASP, 4 runs (101 to 103 atoms): 379 to 668 s each on 16 vCPUs (AMD EPYC, Intel Xeon).", "r²SCAN+rVV10 elastic constants in VASP, 6 runs (96 to 103 atoms): 522 to 880 s each on 16 vCPUs (AMD EPYC, Intel Xeon).", "HSE06 levels in VASP, 4 runs (101 to 103 atoms): 118 to 176 s each on 16 vCPUs (AMD EPYC, Intel Xeon).", "r²SCAN optical spectrum in VASP, 4 runs (101 to 103 atoms): 291 to 701 s each on 16 vCPUs (AMD EPYC, Intel Xeon)."]}